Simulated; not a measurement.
{"formula": "LaVO3", "space_group": "Imma", "property": "altermagnetism and spin splitting", "method": {"name": "r²SCAN+U (U = 1 eV on V)", "program": "dft", "known_error": "Its classing of a given order agreed with a second analysis for all 137 antiferromagnets in our tests, so it is as sure as the calculated order and structure."}, "notes": ["The remaining notes are on the crystal's structure and ground state.", "In our tests on oxides, the gap in r²SCAN with a U missed measured ones by 0.5 eV on average, and was about as often too wide as too narrow.", "r²SCAN+U can choose the wrong magnetic order, or give one to a crystal that really has none.", "With a U, an order of the d orbitals can distort a crystal far more than it really does."], "caution": "The crystal's structure or ground state is in some doubt; see the notes after the results.", "values": {"is_altermagnet": false, "largest_spin_moment_within_a_sphere_μB": 1.49, "best_other_order_less_best_altermagnet_meV_per_magnetic_atom": -41}, "measured": ["Measured on LaVO3 (distorted perovskite): ordered moment 1.3 μB (for V, 4.2 K, neutron diffraction).", "Measured on LaVO3 (phase not stated): ordered moment 1.31 μB (for V, 4.2 K)."], "structure": {"cell": {"a": 5.458, "b": 7.947, "c": 5.582}, "sites": [["La", "4e", 0, 0.25, 0.4954], ["V", "4a", 0, 0, 0], ["O", "4e", 0, 0.25, 0.9188], ["O", "8g", 0.25, 0.0452, 0.25]], "relaxed_in": "r²SCAN+U (U = 1 eV on V)", "starting_structure": "a calculated one from the Open Quantum Materials Database"}, "ground_state": {"method": "r²SCAN+U", "program": "dft", "energy_above_hull_meV_per_atom": 0, "magnetic_order": "antiferromagnetic"}, "notes_on_the_results": {"notes": ["In the calculated order, spins are parallel out to 3.90 Å, and opposed in all of the V–V pairs at 3.97 Å and in none at 5.46 Å. The real crystal's pattern can be another.", "It isn't an altermagnet, since a translation takes one spin's atoms to the other's, which makes the two spins' bands the same at every k-point. Of the orders that were searched, the best altermagnet lies 41 meV per V higher. That compares the best order of each sort on the structure and k-points of the search's rougher runs, and so leaves out what each gains by relaxing.", "The remaining notes are on the crystal's structure and ground state.", "The crystal's relaxation began in space group R-3c with 10 atoms in the primitive cell, and didn't keep that symmetry.", "The lowest calculated mixture of competing phases rests on the fitted energy of V, with which that metal's compounds are usually off by 0.1 eV for each of its atoms, and seldom by over 0.3. Alloys and other metal-rich compounds of V are left out in r²SCAN+U, and one of them might lower the mixture."]}}